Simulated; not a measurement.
{"what": "The passage of one Cs atom through monolayer 1H-MoTe₂ with O in place of one Te of the upper face.", "series": ["Metals through monolayer 1H-MoTe₂ with O in place of one Te of the upper face (the metal changes)", "Cs through openings in monolayer 1H-MoTe₂ (the opening changes)", "Cs through sheets with O in place of one chalcogen of the upper face (the sheet changes)"], "method": "Plane-wave PAW DFT in our DFT code, with a smooth cutoff about 540 eV, Gaussian smearing of 0.01 eV, a dipole correction and a search for lower electronic states at each minimum and top. Structures, and every value that names no other method, are from r²SCAN+rVV10 on Γ alone, at its own lattice constant. The values of HSE06+rVV10, rev-vdW-DF2, RPBE are single points at those structures, and not their own minima or saddles. HSE06's rVV10 has our DFT code's own fitted damping. RPBE has no dispersion. Each value under energies includes the change that r²SCAN+rVV10 gave on a Γ-centred 3×3 k-mesh. The periodic cell is neutral, with one guest, and the sheet free-standing, with no substrate, metal film or field. Energies are static, with no zero-point or thermal terms, and with collinear spin and no spin–orbit coupling.", "search": "The learned potential PET-MAD-S 1.6 proposed the structures: it dropped the atom on up to ten spots of each face (or of one, where they're alike) and put it at 16 random places in the sheet, all within 2.6 Å of the defect's middle, and relaxed 8 ways through, of which 2 had their minima relaxed in DFT. The minima and tops given here were then relaxed in r²SCAN+rVV10, with every atom free and the cell fixed, the tops by a climbing elastic band. The atom was also dropped into the widest channel in r²SCAN+rVV10 itself. The path is the lowest over all those hops, which may be joined through copies by symmetry. Hops that looked far lower than the highest weren't climbed. No path was tried on which the atom stays behind in place of one of the sheet's, so a lower route may exist. The landings and the path were chosen on the coarser k-mesh. In choosing the deepest minimum, one more within 0.15 eV of the lowest was also compared on the finer one.", "lab_check": "The barriers are unchecked, as we found no measured one for a metal's passage through a known opening. Against related measurements, mostly on supported sheets or bulk crystals, r²SCAN+rVV10 missed two of our marks. Taking a top under the free atom's energy plus 0.3 eV as passable, it gave 4 of 5 reported outcomes (3 of them inferred with DFT's help), but not the only one that was blocked, Au at bilayer silica. For K on graphene it gave a binding 46% (0.46 eV) stronger, and a height just over 7% lower, than those on graphite, against marks of 25% and 7%. It met our marks on 6 bond lengths in graphene's holes (1.2% off on average; 4 are EXAFS fits of N-doped carbon powders) and on adatoms' sites and magnetism (5 of 6 right, but not Co's site).", "known_errors": "The search can miss a lower path or minimum. A second one, with other random starts and twice the effort, moved 5 of 58 random cases' barriers by over 0.1 eV: one down by 0.4 eV (53%), and four up by 8 to 14%. Another learned potential led DFT to a barrier over 0.1 eV lower in 2 of 27 (by 4 to 5%), and to such a deeper minimum in 1 of 28 (by 7% of its binding). Cells about twice as large moved 10 barriers by 0.05 eV on average (1.5% of their mean, but 45% of the smallest), and their binding energies by up to 7%, though the cases that depend most on the k-mesh weren't among them. In 4 cases VASP, on the same structures, differed by up to 0.02 eV in the barrier (at most 8%) and up to 0.13 eV in the binding energy (29% of that one).", "definitions": "A minimum counts if the guest has pulled none of the sheet's atoms from its place and lies within 3.4 Å of the defect's axis, or else only where no other was found. A landing is the lowest such one that an atom dropped from that side relaxed into, which can lie within the sheet, or at which the proposed paths stopped at over 2.3 Å from the middle on that side, if the way from there has the same top. A barrier is the path's top over that landing, so it leaves out the energy to get away again afterwards. The binding energy is the free atom's and the empty sheet's, less that of the deepest minimum that counts, which needn't lie on the path. A height is over the sheet's middle plane, as that lies about the atom. The solid metal is bcc Cs.", "empty_sheet": {"cell": "Mo21O1Te41", "unstrained_lattice_constant_A": 3.54, "faces_are_alike": false, "widest_straight_channel_radius_to_the_nuclei_A": 1.92, "cell_moment_muB": {"r²SCAN+rVV10": 0.0, "HSE06+rVV10": 0.0, "rev-vdW-DF2": 0.0, "RPBE": 0.0}, "highest_filled_and_lowest_empty_level_from_the_upper_vacuum_eV": {"r²SCAN+rVV10": [-5.13, -4.0], "HSE06+rVV10": [-5.37, -3.89]}, "about": "This is the lowest form that was found from starts near the plain cut. One whose atoms have hopped to other sites could be lower.", "largest_move_as_the_opening_relaxed_A": 0.35}, "free_atom_moment_muB": {"r²SCAN+rVV10": 1.0, "HSE06+rVV10": 1.0, "rev-vdW-DF2": 1.0, "RPBE": 1.0}, "energies": {"barrier_from_above_eV": {"r²SCAN+rVV10": 7.1, "HSE06+rVV10": 6.62, "rev-vdW-DF2": 6.83, "RPBE": 6.88}, "barrier_from_below_eV": {"r²SCAN+rVV10": 6.4, "HSE06+rVV10": 5.93, "rev-vdW-DF2": 6.15, "RPBE": 6.44}, "binding_energy_eV": {"r²SCAN+rVV10": 2.64, "HSE06+rVV10": 2.85, "rev-vdW-DF2": 2.23, "RPBE": 1.57}, "top_over_the_free_atom_eV": {"r²SCAN+rVV10": 4.46, "HSE06+rVV10": 3.78, "rev-vdW-DF2": 4.61, "RPBE": 5.3}, "deepest_minimum_over_the_solid_metal_eV": {"r²SCAN+rVV10": -1.86}, "top_over_the_solid_metal_eV": {"r²SCAN+rVV10": 5.24}, "deepest_minimum_over_an_adatom_on_the_perfect_sheet_eV": {"r²SCAN+rVV10": -0.92, "HSE06+rVV10": -1.06, "rev-vdW-DF2": -0.83, "RPBE": -0.62}, "top_over_an_adatom_on_the_perfect_sheet_eV": {"r²SCAN+rVV10": 6.18, "HSE06+rVV10": 5.57, "rev-vdW-DF2": 6.0, "RPBE": 6.26}}, "agreement": {"barrier_from_above": "The 4 functionals span 0.48 eV (7% of r²SCAN+rVV10's value), and agree on the sign.", "binding_energy": "The 4 functionals span 1.28 eV (48% of r²SCAN+rVV10's value), and agree on the sign.", "top_over_the_free_atom": "The 4 functionals span 1.52 eV (34% of r²SCAN+rVV10's value), and agree on the sign."}, "rates": {"about": "log₁₀ of the passages a second of an atom at the upper landing, by Arrhenius's law with an assumed, and not calculated, attempt frequency of 10¹³ per second. It leaves out getting away on the far side, and the atom's leaving by easier ways.", "at_100_C": {"r²SCAN+rVV10": -82.9, "HSE06+rVV10": -76.4, "rev-vdW-DF2": -79.2, "RPBE": -79.9, "spread_in_decades": 6.5}, "at_400_C": {"r²SCAN+rVV10": -40.2, "HSE06+rVV10": -36.6, "rev-vdW-DF2": -38.1, "RPBE": -38.5, "spread_in_decades": 3.6}}, "landing_from_above": {"height_A": 3.92, "nearest_neighbours_A": {"O": [2.8], "Te": [3.92, 3.92, 3.94, 3.95, 3.97, 3.98], "Mo": [4.14]}, "guest_hirshfeld_moment_muB": 0.0, "guest_bader_charge_e": 0.86, "largest_move_of_a_sheet_atom_A": 0.11, "cell_moment_muB": {"r²SCAN+rVV10": 1.0, "HSE06+rVV10": 1.0, "rev-vdW-DF2": 1.0, "RPBE": 1.0}, "highest_filled_and_lowest_empty_level_from_the_upper_vacuum_eV": {"r²SCAN+rVV10": [-3.69, -3.33], "HSE06+rVV10": [-4.15, -3.23]}}, "landing_from_below": {"height_A": -4.87, "nearest_neighbours_A": {"Te": [3.69, 3.69, 3.81]}, "guest_hirshfeld_moment_muB": 0.0, "guest_bader_charge_e": 0.87, "largest_move_of_a_sheet_atom_A": 0.13, "cell_moment_muB": {"r²SCAN+rVV10": 1.0, "HSE06+rVV10": 1.0, "rev-vdW-DF2": 1.0, "RPBE": 1.0}, "highest_filled_and_lowest_empty_level_from_the_upper_vacuum_eV": {"r²SCAN+rVV10": [-4.44, -4.02], "HSE06+rVV10": [-4.9, -3.91]}}, "top_of_the_path": {"height_A": -1.53, "nearest_neighbours_A": {"O": [2.81], "Te": [3.02, 3.15, 3.16, 3.68, 3.7], "Mo": [3.06, 3.45, 3.47, 4.18]}, "guest_hirshfeld_moment_muB": 0.0, "guest_bader_charge_e": 0.61, "sheet_bonds_opened": ["Mo–O from 2.06 to 4.34 Å", "Mo–Te from 2.74 to 6.05 Å"], "sheet_bonds_made": ["Mo–Mo from 3.70 to 2.64 Å", "Mo–Mo from 3.70 to 2.64 Å", "Mo–Te from 4.71 to 2.93 Å", "Mo–Te from 4.63 to 2.77 Å"], "largest_move_of_a_sheet_atom_A": 2.0, "cell_moment_muB": {"r²SCAN+rVV10": 1.0, "HSE06+rVV10": 1.0, "rev-vdW-DF2": 1.0, "RPBE": 1.0}, "highest_filled_and_lowest_empty_level_from_the_upper_vacuum_eV": {"r²SCAN+rVV10": [-4.8, -4.32], "HSE06+rVV10": [-5.1, -4.22]}, "energy_of_bending_the_sheet_alone_eV": 5.63}, "path": {"about": "From above to below, in r²SCAN+rVV10, without the finer mesh. Energies count from the landing from above, and the images' include the smearing's entropy.", "steps": [{"minimum_eV": 0.0, "height_A": 3.92, "nearest_neighbours_A": {"O": [2.8], "Te": [3.92, 3.92, 3.94, 3.95, 3.97, 3.98], "Mo": [4.14]}}, {"hop": "climbed", "top_eV": 7.09, "images_height_A": [3.92, 3.78, 3.61, 1.51, -0.08, -1.53, -4.46, -4.44, -2.71], "images_eV": [0.0, 2.23, 2.16, 5.66, 6.69, 7.09, 3.08, 4.39, 3.68], "images_cell_moment_muB": [1.0, 1.0, 1.0, 1.0, 1.0, 1.0, 1.0, 1.0, 1.0], "its_dips_relaxed": [{"minimum_eV": 1.97, "height_A": 3.84, "nearest_neighbours_A": {"O": [2.77], "Te": [3.83, 3.84, 3.96, 3.97, 3.98, 3.99], "Mo": [4.12, 4.12]}}, {"minimum_eV": 2.63, "height_A": -4.84, "nearest_neighbours_A": {"Te": [3.64, 3.74, 3.74]}}]}, {"minimum_eV": 3.68, "height_A": -2.71, "nearest_neighbours_A": {"O": [3.31], "Te": [3.83, 3.87, 3.87, 3.94, 3.96, 3.99], "Mo": [4.04, 4.08]}}, {"hop": "not climbed, as it looked far lower than the highest"}, {"minimum_eV": 2.63, "height_A": -4.85, "nearest_neighbours_A": {"Te": [3.64, 3.74, 3.75]}}, {"hop": "not climbed, as it looked far lower than the highest"}, {"minimum_eV": 0.71, "height_A": -4.87, "nearest_neighbours_A": {"Te": [3.69, 3.69, 3.81]}}], "crosses_this_far_from_the_axis_A": 1.3, "higher_paths_tops_eV": [8.07]}, "structures": {"about": "Cartesian positions in Å, from r²SCAN+rVV10, of the guest and of 24 of the sheet's atoms about its way.", "cell": [[15.928, 3.065, 0.0], [-10.619, 12.261, 0.0], [0.0, 0.0, 18.0]], "empty": ["Mo -1.58 0.92 -0.10", "O 0.00 0.00 0.85", "Te 0.00 0.00 -2.14", "Mo -3.54 4.06 0.02", "Te -1.72 2.95 1.76", "Te -1.78 3.04 -1.80", "Mo 3.52 -2.03 -0.02", "Mo 1.58 0.91 -0.10", "Te 3.41 0.01 1.76", "Te 3.52 0.02 -1.80", "Mo 0.00 4.06 -0.02", "Te 1.72 2.94 1.76", "Te 1.78 3.03 -1.80", "Mo -3.52 -2.03 -0.02", "Te -1.69 -2.96 1.76", "Te -1.75 -3.06 -1.80", "Mo -5.28 1.04 0.02", "Te -3.40 0.02 1.76", "Te -3.52 0.02 -1.80", "Te -5.29 3.06 1.84", "Te -5.32 3.07 -1.77", "Mo 0.00 -1.82 -0.10", "Te 1.69 -2.96 1.76", "Te 1.74 -3.06 -1.80"], "landing_from_above": ["Cs -0.03 0.01 3.68", "Mo -1.47 0.87 -0.10", "O 0.09 -0.05 0.89", "Te 0.06 -0.03 -2.14", "Mo -3.62 4.13 0.03", "Te -1.76 2.96 1.71", "Te -1.82 3.04 -1.76", "Mo 3.54 -2.04 -0.02", "Mo 1.64 0.88 -0.10", "Te 3.46 -0.01 1.76", "Te 3.56 0.00 -1.81", "Mo 0.00 4.07 -0.02", "Te 1.71 2.94 1.75", "Te 1.77 3.02 -1.80", "Mo -3.52 -2.03 -0.02", "Te -1.70 -2.96 1.75", "Te -1.74 -3.05 -1.80", "Mo -5.39 1.07 0.03", "Te -3.43 0.06 1.71", "Te -3.53 0.07 -1.75", "Te -5.33 3.09 1.85", "Te -5.35 3.09 -1.77", "Mo 0.04 -1.86 -0.10", "Te 1.73 -2.99 1.76", "Te 1.77 -3.09 -1.80"], "landing_from_below": ["Cs -2.21 1.27 -4.94", "Mo -1.46 0.86 -0.11", "O 0.10 -0.05 0.85", "Te 0.08 -0.04 -2.18", "Mo -3.62 4.14 0.03", "Te -1.76 2.94 1.71", "Te -1.82 3.06 -1.73", "Mo 3.53 -2.04 -0.03", "Mo 1.64 0.89 -0.12", "Te 3.44 0.00 1.76", "Te 3.57 0.01 -1.82", "Mo 0.02 4.07 -0.01", "Te 1.71 2.91 1.75", "Te 1.78 3.03 -1.80", "Mo -3.51 -2.05 -0.01", "Te -1.67 -2.95 1.75", "Te -1.74 -3.06 -1.80", "Mo -5.40 1.07 0.04", "Te -3.41 0.06 1.71", "Te -3.55 0.06 -1.72", "Te -5.33 3.09 1.86", "Te -5.35 3.09 -1.77", "Mo 0.04 -1.86 -0.11", "Te 1.71 -2.97 1.76", "Te 1.77 -3.09 -1.81"], "top_of_the_path": ["Cs -1.10 0.63 -1.89", "Mo -3.31 1.91 -0.19", "O 0.42 -0.27 0.31", "Te 1.29 -0.79 -3.06", "Mo -3.58 4.52 0.05", "Te -1.75 3.13 1.63", "Te -1.94 3.67 -1.91", "Mo 3.64 -2.08 -0.03", "Mo 1.96 0.70 -0.29", "Te 3.50 -0.03 1.77", "Te 3.94 -0.04 -1.88", "Mo 0.01 4.28 -0.09", "Te 1.60 2.76 1.59", "Te 1.74 2.98 -1.85", "Mo -3.65 -2.14 -0.08", "Te -1.55 -2.82 1.59", "Te -1.68 -3.02 -1.85", "Mo -5.71 0.84 0.08", "Te -3.56 -0.04 1.64", "Te -4.16 -0.15 -1.89", "Te -5.18 2.99 1.79", "Te -5.34 3.06 -1.68", "Mo 0.39 -2.08 -0.30", "Te 1.80 -3.05 1.75", "Te 2.05 -3.44 -1.85"]}, "run_times": ["relaxation with r²SCAN+rVV10 in our DFT code (3 atoms): 9 s on 8 vCPUs (AMD EPYC).", "starting structures, relaxed by the learned potential PET-MAD-S 1.6 (63 atoms): 37 s on 4 vCPUs (AMD EPYC).", "r²SCAN+rVV10 relaxations in our DFT code, with searches for lower electronic states, 15 runs (63 to 64 atoms): 151 to 1,759 s each on 16 vCPUs (AMD EPYC, AMD EPYC 9755, Intel Xeon).", "a search for resting places and paths, by the learned potential PET-MAD-S 1.6 (64 atoms): 865 s on 8 vCPUs (AMD EPYC).", "r²SCAN+rVV10 climbing elastic band in our DFT code, with a search for lower electronic states at its top, 2 runs (64 atoms): 6,049 to 6,908 s each on 16 vCPUs (AMD EPYC 9755, Intel Xeon).", "single points in our DFT code, with searches for lower electronic states, by r²SCAN+rVV10, rev-vdW-DF2, RPBE, 6 runs (1 to 64 atoms): 75 to 3,877 s each on 16 vCPUs (AMD EPYC, AMD EPYC 9755).", "HSE06+rVV10 single point in our DFT code, started from r²SCAN+rVV10's, with searches for lower electronic states, 4 runs (1 to 64 atoms): 16 to 94 s each on one H100.", "single points in our DFT code, with searches for lower electronic states, by r²SCAN+rVV10 (63 atoms): 921 s on 16 vCPUs (AMD EPYC 9755).", "HSE06+rVV10 single point in our DFT code, started from r²SCAN+rVV10's, with searches for lower electronic states (63 atoms): 50 s on one H200.", "r²SCAN+rVV10 relaxation of the solid metal in our DFT code (1 atoms): 62 s on 8 vCPUs (Intel Xeon)."]}